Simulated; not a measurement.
{"series": "Knocking O, kicked with any ligands of its own, off Si₀.₅Ge₀.₅(100)-(2×1), with one H on each dimer atom, along the normal, after a modification (added O)", "what_changes": "the coverage, and with it the site", "about": "These values are gathered from the members' own records, and the series may have further members that aren't given here. A pair of members is compared in the methods that have both. The methods disagree on it if two put it in opposite orders, each by more than any stated margin, and it's otherwise too close to tell if one is within that margin. Signs are counted likewise. A percentage is null where the mean size is within the margin. Agreement between methods doesn't show that they're right.", "quantities": [{"quantity": "the least kick that takes it off, in eV", "methods_and_checks": ["Molecular dynamics in r²SCAN in VASP, on few k-points, with each threshold found to within 3%. Where surfaces are compared, each has one site, chosen for its few bonds to the host, and beside a foreign atom if any is. It needn't be the easiest site. A group's atoms all get the same velocity, and the threshold for a recoil of just one of them could be quite different. A sample was searched again in other functionals. Three thresholds in r²SCAN were checked against electron-beam damage. A threshold's largest part is the energy to free an atom, which was checked by 24 elements' cohesive energies, without zero-point or spin–orbit terms. In r²SCAN those are a mean of 0.36 eV (6%) off, and the differences between elements 0.51 eV (25%), of which 94% have the right sign. The three thresholds meet the marks that were set beforehand, and those differences miss theirs, of 20%. Neither check has a surface of this sort, so it's unchecked."], "members": [{"member": "1 in the cell, or 0.8 per nm²: O from atom 80, with 2 bonds to Si", "note": "OH leaves.", "r²SCAN": 12.3}, {"member": "2 in the cell, or 1.6 per nm²: O from atom 80, with 2 bonds to Si", "note": "OSi leaves.", "r²SCAN": 10.5}, {"member": "4 in the cell, or 3.3 per nm²: O from atom 82, with 2 bonds to Si", "r²SCAN": 12.0}, {"member": "8 in the cell, or 6.5 per nm²: O from atom 80, with 2 bonds to Si", "r²SCAN": 11.7}, {"member": "16 in the cell, or 13.1 per nm²: OH from atom 91, with 1 bond to Si", "r²SCAN": 6.91}, {"member": "24 in the cell, or 19.6 per nm²: OH from atom 76, with 1 bond to Si", "r²SCAN": 7.06}]}, {"quantity": "the frozen removal energy, in eV", "methods_and_checks": ["In VASP, on few k-points. The energy to take the kicked atoms far away with every atom frozen, theirs and the slab's, as single points on the r²SCAN structure. The slab and the free atoms are each neutral, and each the lowest that a few starting spins led to. The other methods start from r²SCAN's electronic states, and only rVV10 has long-range dispersion. Nothing relaxes, so it's more than a desorption energy. It can't be measured."], "members": [{"member": "1 in the cell, or 0.8 per nm²: O from atom 80, with 2 bonds to Si", "r²SCAN": 7.55, "r²SCAN+rVV10": 7.61, "PBEsol": 7.92, "RPBE": 7.02, "HSE06": 7.36}, {"member": "2 in the cell, or 1.6 per nm²: O from atom 80, with 2 bonds to Si", "r²SCAN": 7.89, "r²SCAN+rVV10": 7.95, "PBEsol": 8.22, "RPBE": 7.3, "HSE06": 7.68}, {"member": "4 in the cell, or 3.3 per nm²: O from atom 82, with 2 bonds to Si", "r²SCAN": 8.61, "r²SCAN+rVV10": 8.66, "PBEsol": 8.87, "RPBE": 7.97, "HSE06": 8.4}, {"member": "8 in the cell, or 6.5 per nm²: O from atom 80, with 2 bonds to Si", "r²SCAN": 9.05, "r²SCAN+rVV10": 9.11, "PBEsol": 9.27, "RPBE": 8.36, "HSE06": 8.84}, {"member": "16 in the cell, or 13.1 per nm²: OH from atom 91, with 1 bond to Si", "r²SCAN": 5.85, "r²SCAN+rVV10": 5.89, "PBEsol": 6.14, "RPBE": 5.49, "HSE06": 5.81}, {"member": "24 in the cell, or 19.6 per nm²: OH from atom 76, with 1 bond to Si", "r²SCAN": 5.87, "r²SCAN+rVV10": 5.94, "PBEsol": 6.14, "RPBE": 5.47, "HSE06": 5.82}], "agreement": {"margin": 0.1, "all methods": {"on_each_member's_sign": {"agree": 6, "disagree": 0}, "on_each_pair's_order": {"agree": 14, "disagree": 0, "too_close_to_tell": 1}}, "r²SCAN+rVV10 against r²SCAN": {"on_each_member's_sign": {"agree": 6, "disagree": 0}, "on_each_pair's_order": {"agree": 14, "disagree": 0, "too_close_to_tell": 1}, "mean_difference": 0.0567, "mean_absolute_difference_as_percent_of_the_mean_size": 0.8, "mean_absolute_difference_in_changes_between_members_as_percent_of_their_mean_size": 0.7}, "PBEsol against r²SCAN": {"on_each_member's_sign": {"agree": 6, "disagree": 0}, "on_each_pair's_order": {"agree": 14, "disagree": 0, "too_close_to_tell": 1}, "mean_difference": 0.29, "mean_absolute_difference_as_percent_of_the_mean_size": 3.9, "mean_absolute_difference_in_changes_between_members_as_percent_of_their_mean_size": 4.0}, "RPBE against r²SCAN": {"on_each_member's_sign": {"agree": 6, "disagree": 0}, "on_each_pair's_order": {"agree": 14, "disagree": 0, "too_close_to_tell": 1}, "mean_difference": -0.535, "mean_absolute_difference_as_percent_of_the_mean_size": 7.2, "mean_absolute_difference_in_changes_between_members_as_percent_of_their_mean_size": 9.9}, "HSE06 against r²SCAN": {"on_each_member's_sign": {"agree": 6, "disagree": 0}, "on_each_pair's_order": {"agree": 14, "disagree": 0, "too_close_to_tell": 1}, "mean_difference": -0.152, "mean_absolute_difference_as_percent_of_the_mean_size": 2.0, "mean_absolute_difference_in_changes_between_members_as_percent_of_their_mean_size": 5.5}}}]}